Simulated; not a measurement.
{"formula": "Sr3La4O9", "space_group": "R3", "property": "Pockels effect", "method": {"name": "r²SCAN perturbation theory for χ⁽²⁾, the Raman tensors, the Born charges and the vibrations at Γ, in a clamped cell at 0 K and at low optical frequency", "program": "The DFT code, with our own scripts for combining those by Veithen, Gonze and Ghosez's formula", "known_error": "The error of these figures isn't known, since our tests against measurement counted no such run."}, "notes": ["The remaining notes are on the crystal's structure and ground state.", "The gap in r²SCAN is typically 20 to 30% too narrow, by our tests."], "caution": "Some of these results are doubtful; see the notes after them.", "values": {"largest_r_pm_per_V": null, "largest_n3r_pm_per_V": null, "largest_n3r_over_the_permittivity_along_the_field_pm_per_V": null}, "structure": {"cell": {"a": 6.197, "c": 26.864}, "sites": [["Sr", "3a", 0, 0, 0], ["Sr", "3a", 0, 0, 0.1804], ["Sr", "3a", 0, 0, 0.5676], ["La", "3a", 0, 0, 0.3085], ["La", "3a", 0, 0, 0.4365], ["La", "3a", 0, 0, 0.7412], ["La", "3a", 0, 0, 0.8727], ["O", "9b", 0.0002, 0.6186, 0.1522], ["O", "9b", 0.0206, 0.6443, 0.0376], ["O", "9b", 0.0496, 0.3376, 0.9239]], "relaxed_in": "r²SCAN", "starting_structure": "a calculated one from the Alexandria database"}, "ground_state": {"method": "r²SCAN", "program": "dft", "energy_above_hull_meV_per_atom": 113, "magnetic_order": "none"}, "notes_on_the_results": {"notes": ["This run failed a check, so its figures are only in these notes, as calculated, and aren't given as values. The polar vibrations' springs are so weak, above all that of the one at 40 cm⁻¹, that an error of 0.06 eV/Å² in the force constants could change the result by more than a quarter. That vibration's kinetic energy is 57% O, 24% La and 19% Sr.", "The electrons' response keeps r²SCAN's own gap, which is about 3.5 eV on its k-mesh, though a mesh can miss the band edges. The cell is clamped, as above its acoustic resonances, so the part that a piezoelectric strain adds is left out.", "r in pm/V, with its electrons' and its ions' parts in brackets, and x along a and z along c: r₁₁ = +5.62 (+0.86, +4.76), r₂₂ = +4.90 (+0.10, +4.80), r₃₃ = −2.98 (−0.33, −2.65), r₅₁ = −1.23 (+0.08, −1.31), r₄₁ = −1.14 (0.00, −1.14), r₁₃ = +0.05 (+0.08, −0.03), and symmetry gives the rest.", "The largest coefficient for any polarisation of the light and direction of the field is 7.82 pm/V, for light polarised at θ = 78° from z and φ = −59° from x, and a field at θ = 89° from z and φ = −102° from x. The clamped permittivity along that field is 41.7.", "Of that coefficient, taken as positive, the electrons give +0.65 pm/V and the ions +7.17. The ions' largest parts come from the vibrations at 40 cm⁻¹ (+5.76 pm/V, with its kinetic energy 57% on O, 24% on La and 19% on Sr) and 285 cm⁻¹ (+0.96 pm/V, with 92% on O). An assumed error of 0.06 eV/Å² in the force constants could change the largest r by about 2.34 pm/V.", "The electrons' refractive index n at low frequency is 1.951 for light polarised across c and 1.940 along it. A field E changes the refractive index n by −n³rE/2.", "The product n³r reaches 58.0 pm/V, for about the same light and field as r.", "The ratio of n³r to the clamped permittivity along the field reaches 1.39 pm/V, for about the same light and field as r.", "The remaining notes are on the crystal's structure and ground state.", "Another structure of this formula, one from the Materials Project in space group Cc, lies 74 meV per atom below the crystal."]}, "run_times": {"this_property": ["r²SCAN DFPT Raman tensors and χ⁽²⁾ with their ground state (16 atoms, 3×3×3 k-mesh, further k-points of its own for the field's response): 1.7 min on 16 vCPUs (Intel Xeon).", "r²SCAN DFPT Γ-point phonons, permittivity and Born charges with their ground state (16 atoms, 32 k-points, further k-points of its own for the field's response): 62 s on 16 vCPUs (Intel Xeon).", "Together these used 43 vCPU-minutes."]}}